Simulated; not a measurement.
{"formula": "BaAu3Ga", "space_group": "I4mm", "property": "relaxed structure and formation energy", "method": {"name": "r²SCAN", "program": "dft", "known_error": "On alloys and other crystals with few anions or none in our tests, it missed measured formation enthalpies by 0.05 eV per atom and volumes by 1.5% on average. Its competing phases and elements may have used any of our builds. Put on one zero, their energies agreed within 0.13 meV per atom in nine of ten, but about one magnetic run in fifty ended in another state."}, "notes": ["A learned potential took the relaxation's first steps, and DFT finished it. No distortion of lower symmetry was looked for, except any that an order of spins or orbitals brings, so the crystal may be unstable against one.", "The values with spin–orbit coupling rest on a further run, with no atom moved. All the others leave it out.", "The hull is built from a list of measured and predicted phases of these elements, in the same method. Most of those were relaxed by a learned potential and then loosely by DFT, which in a few left the potential's cell as it was.", "In our tests the cohesive energies of 22 transition metals missed by 0.4 eV per atom on average, and a compound carries its elements' errors in proportion.", "The states at the Fermi level are averaged over about 0.1 eV.", "A label such as Au1 counts that element's sites, in the structure's order.", "The formation energy is relative to bcc Ba, fcc Au and α-Ga."], "values": {"formation_energy_eV_per_atom": -0.618, "energy_above_hull_meV_per_atom": 18, "cohesive_energy_eV_per_atom": 3.65, "band_gap_eV": 0.0, "states_at_fermi_level_per_eV_per_atom": 0.41, "unenhanced_sommerfeld_coefficient_mJ_per_K2_per_mol_of_atoms": 0.97, "density_g_per_cm3": 11.25, "volume_Å3_per_atom": 23.56, "magnetic_order": "none", "formation_energy_with_spin_orbit_eV_per_atom": -0.611, "band_gap_with_spin_orbit_eV": 0.0, "states_at_fermi_level_with_spin_orbit_per_eV_per_atom": 0.44, "dimensions_of_bonding": 3, "is_polar": true, "nearest_neighbours_Å": {"Au–Ga": 2.52, "Ba–Au": 3.43}, "neighbours": {"Ba": "12 Au (4 at 3.43, 4 at 3.56 and 4 at 3.57 Å) and 5 Ga (1 at 3.56 and 4 at 3.73 Å)", "Au1": "1 Ga at 2.52 Å, 4 Au at 2.88 Å and 4 Ba at 3.57 Å", "Au2": "2 Ga at 2.60 Å (137° apart), 2 Au at 2.88 Å and 4 Ba (2 at 3.43 and 2 at 3.56 Å) [4 more Au at 3.42 Å]", "Ga": "5 Au (1 at 2.52 and 4 at 2.60 Å) and 5 Ba (1 at 3.56 and 4 at 3.73 Å)"}, "lowest_mixture_of_other_formulas": [{"formula": "BaAu5Ga2", "space_group": "Pnma", "share_of_atoms": 0.4, "formation_energy_eV_per_atom": -0.511, "structure_is_by_analogy": true}, {"formula": "BaAu2", "space_group": "P6/mmm", "share_of_atoms": 0.3, "formation_energy_eV_per_atom": -0.816, "structure_is_from": "the Materials Project"}, {"formula": "BaAu3Ga2", "space_group": "Cmcm", "share_of_atoms": 0.3, "formation_energy_eV_per_atom": -0.591, "structure_is_from": "Alexandria"}], "energy_above_that_mixture_meV_per_atom": 9}, "structure": {"cell": {"a": 4.835, "c": 10.076}, "sites": [["Ba", "2a", 0, 0, 0], ["Au", "2a", 0, 0, 0.3968], ["Au", "4b", 0, 0.5, 0.2412], ["Ga", "2a", 0, 0, 0.6467]], "relaxed_in": "r²SCAN", "before_relaxation": {"source": "a guess, made by putting other elements into another crystal's structure, and relaxing or resizing it with learned potentials", "space_group": "I4mm", "cell": {"a": 4.757, "c": 10.336}, "sites": [["Ba", "2a", 0, 0, 0], ["Au", "2a", 0, 0, 0.3996], ["Au", "4b", 0, 0.5, 0.2415], ["Ga", "2a", 0, 0, 0.6411]]}}, "notes_on_the_results": {"notes": ["The crystal lies 18 meV per atom above another structure of this formula, one from our own calculations in space group P4/nmm. That structure has a formation energy of −0.636 eV per atom and 23.7 Å³ per atom, and is listed with 10 atoms in its primitive cell. On its own mesh of k-points, that structure's gap is zero in r²SCAN.", "The relaxed crystal is itself among the listed phases, one built by analogy with a form of BaAu₃Ge.", "No lower state came from starting with parallel spins."]}, "run_times": {"relaxation_and_ground_state": ["The learned potential PET-MAD, first guess at the structure, which DFT may not use (5 atoms): 13 s on 4 vCPUs (AMD EPYC).", "r²SCAN single point, 5 runs (5 atoms): from 7 s (288 k-points, light settings) to 14 s (800 k-points) on 4 vCPUs (AMD EPYC), summing to 52 s.", "r²SCAN relaxation (5 atoms, 400 k-points, 6 steps): 21 s on 4 vCPUs (AMD EPYC).", "r²SCAN single point with band energies (5 atoms, 400 k-points, bands at 199 k-points): 27 s on 4 vCPUs (AMD EPYC).", "r²SCAN single point with density of states (5 atoms, 147 k-points, 1,176-point k-mesh for the density of states): 19 s on 4 vCPUs (AMD EPYC).", "r²SCAN+SOC single point with density of states (5 atoms, 147 k-points, 1,176-point k-mesh for the density of states): 16 s on 16 vCPUs (AMD EPYC).", "Together these used 13 vCPU-minutes."]}}